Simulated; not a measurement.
{"formula": "LiMgPd4Sn2", "space_group": "R-3m", "property": "relaxed structure and formation energy", "method": {"name": "r²SCAN", "program": "dft", "known_error": "On alloys and other crystals with few anions or none in our tests, it missed measured formation enthalpies by 0.05 eV per atom and volumes by 1.5% on average. Its competing phases and elements may have used any of our builds. Put on one zero, their energies agreed within 0.13 meV per atom in nine of ten, but about one magnetic run in fifty ended in another state."}, "notes": ["A learned potential took the relaxation's first steps, and DFT finished it. No distortion of lower symmetry was looked for, except any that an order of spins or orbitals brings, so the crystal may be unstable against one.", "The values with spin–orbit coupling rest on a further run, with no atom moved. All the others leave it out.", "The hull is built from a list of measured and predicted phases of these elements, in the same method. Most of those were relaxed by a learned potential and then loosely by DFT, which in a few left the potential's cell as it was.", "In our tests the cohesive energies of 22 transition metals missed by 0.4 eV per atom on average, and a compound carries its elements' errors in proportion.", "The states at the Fermi level are averaged over about 0.1 eV.", "A label such as Pd1 counts that element's sites, in the structure's order.", "Our list of phases has no other structure of this formula, so none was compared.", "r²SCAN puts grey tin, the reference for Sn, about 0.1 eV per atom too far below white tin, the metal (against the real difference in Mehl et al., arXiv:2010.07168). So a metal's formation energy can be about 0.1 eV too high for each Sn atom, as our fit to measured intermetallics also finds, with a wide scatter. That changes its energy above the hull only where elemental Sn is a competing phase."], "structure": {"cell": {"a": 4.507, "c": 22.114}, "sites": [["Li", "3a", 0, 0, 0], ["Mg", "3b", 0, 0, 0.5], ["Pd", "6c", 0, 0, 0.1259], ["Pd", "6c", 0, 0, 0.3761], ["Sn", "6c", 0, 0, 0.2527]], "relaxed_in": "r²SCAN", "before_relaxation": {"source": "a calculated one from the Alexandria database", "space_group": "R-3m", "cell": {"a": 4.541, "c": 22.28}, "sites": [["Li", "3a", 0, 0, 0], ["Mg", "3b", 0, 0, 0.5], ["Pd", "6c", 0, 0, 0.1261], ["Pd", "6c", 0, 0, 0.3758], ["Sn", "6c", 0, 0, 0.2527]]}}, "values": {"formation_energy_eV_per_atom": -0.654, "energy_above_hull_meV_per_atom": 0, "cohesive_energy_eV_per_atom": 3.93, "band_gap_eV": 0.0, "states_at_fermi_level_per_eV_per_atom": 0.35, "unenhanced_sommerfeld_coefficient_mJ_per_K2_per_mol_of_atoms": 0.83, "density_g_per_cm3": 8.89, "volume_Å3_per_atom": 16.21, "magnetic_order": "none", "formation_energy_with_spin_orbit_eV_per_atom": -0.648, "band_gap_with_spin_orbit_eV": 0.0, "states_at_fermi_level_with_spin_orbit_per_eV_per_atom": 0.35, "dimensions_of_bonding": 3, "is_polar": false, "nearest_neighbours_Å": {"Pd–Sn": 2.73, "Mg–Pd": 2.74, "Li–Pd": 2.77}, "neighbours": {"Li": "8 Pd (6 at 2.77 and 2 at 2.79 Å) and 6 Sn at 3.15 Å", "Mg": "8 Pd (2 at 2.74 and 6 at 2.75 Å) and 6 Sn at 3.22 Å", "Pd1": "3 Mg at 2.75 Å, 1 Li at 2.79 Å, 4 Sn (3 at 2.79 and 1 at 2.80 Å) and 6 Pd (3 at 3.16 and 3 at 3.19 Å)", "Pd2": "4 Sn at 2.73 Å, 1 Mg at 2.74 Å, 3 Li at 2.77 Å and 6 Pd (3 at 3.19 and 3 at 3.22 Å)", "Sn": "8 Pd (4 at 2.73, 3 at 2.79 and 1 at 2.80 Å), 3 Li at 3.15 Å and 3 Mg at 3.22 Å"}, "lowest_mixture_of_other_formulas": [{"formula": "LiPd2Sn", "space_group": "Fm-3m", "share_of_atoms": 0.5, "formation_energy_eV_per_atom": -0.642, "structure_is_from": "the Materials Project"}, {"formula": "MgPd2Sn", "space_group": "Fm-3m", "share_of_atoms": 0.5, "formation_energy_eV_per_atom": -0.666, "structure_is_from": "the Materials Project"}], "energy_above_that_mixture_meV_per_atom": 0}, "notes_on_the_results": {"notes": ["The formation energy is relative to bcc Li, hcp Mg, fcc Pd (ferromagnetic in r²SCAN, unlike the real metal; the moments lower that metal by about 10 meV per Pd atom) and grey Sn.", "The relaxed crystal is itself among the listed phases, one from Alexandria.", "No lower state came from starting with parallel spins."]}, "run_times": {"relaxation_and_ground_state": ["The learned potential PET-MAD, first guess at the structure, which DFT may not use (8 atoms): 14 s on 4 vCPUs (AMD EPYC).", "r²SCAN single point, 5 runs (8 atoms): from 7 s (256 k-points, light settings) to 18 s (864 k-points) on 4 vCPUs (Intel Xeon), summing to 57 s.", "r²SCAN relaxation (8 atoms, 256 k-points, 4 steps): 13 s on 4 vCPUs (Intel Xeon).", "r²SCAN single point with band energies (8 atoms, 392 k-points, bands at 180 k-points): 17 s on 16 vCPUs (Intel Xeon).", "r²SCAN single point with density of states (8 atoms, 196 k-points, 1,568-point k-mesh for the density of states): 20 s on 4 vCPUs (Intel Xeon).", "r²SCAN+SOC single point with density of states (8 atoms, 196 k-points, 1,568-point k-mesh for the density of states): 27 s on 16 vCPUs (Intel Xeon).", "Together these used 19 vCPU-minutes."]}}